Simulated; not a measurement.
{"formula": "BaTiSi3O9", "space_group": "P-6c2", "property": "vacancy", "of": {"defect": "O vacancy", "site": ["O", "12l", 0.0969, 0.4211, 0.1131], "charge": 0}, "method": {"name": "r²SCAN supercell, relaxed in a fixed cell", "program": "dft", "known_error": "In 25 pure metals the vacancy's energy was 0.3 eV from the measured one on average and up to 1.1 eV off, and O's in twelve oxides 0.8 eV and up to 1.9; no alloy or metallic compound was checked, and of magnetic compounds only two oxides, whose O vacancies were 0.3 and 0.9 eV too high."}, "notes": ["It is in a supercell of 84 atoms that repeats every 11.5 Å.", "In the compound the chemical potential of O is at most its element's, and wherever it is lower, the vacancy costs less by as much.", "Only the neutral defect was calculated, though in a crystal with a gap a charged one may cost less.", "An element's sites are numbered in the order in which the structure lists them.", "The remaining notes are on the crystal's structure and ground state.", "In a wide-gap oxide of Ti, V, Nb, Ta, Mo or W, the gap in r²SCAN is typically 0 to 15% below the measured edge of absorption, by our tests."], "values": {"formation_energy_with_its_atom_put_in_its_element_eV": 5.88, "the_same_with_no_atom_moved_eV": 6.35, "element_as": "O₂ molecules", "change_of_net_moment_muB": 0.0}, "structure": {"cell": {"a": 6.653, "c": 9.797}, "sites": [["Ba", "2a", 0, 0, 0], ["Ti", "2c", "1/3", "2/3", 0], ["Si", "6k", 0.448, 0.0443, 0.25], ["O", "6k", 0.4123, 0.2722, 0.25], ["O", "12l", 0.0969, 0.4211, 0.1131]], "relaxed_in": "r²SCAN", "starting_structure": "a measured one from the Crystallography Open Database"}, "ground_state": {"method": "r²SCAN", "program": "dft", "energy_above_hull_meV_per_atom": 0, "magnetic_order": "none"}, "notes_on_the_results": {"notes": ["Of the sites that DFT relaxed, the cheapest is O2.", "Relaxing moves the nearest atom, Si, by 0.28 Å inwards.", "The crystal's gap in r²SCAN is 3.69 eV, and the vacancy leaves 2.0 electrons in it, about 1.6 eV above the valence band.", "A learned potential (PET-OMat) gave DFT its first guesses, and found no other low minimum by pushing the atoms around this vacancy. From the undistorted crystal, DFT reached the same energy. Also relaxed: O1, 0.02 eV higher (its largest move is Si's 0.26 Å, its shortest new contact is Si–Si at 2.53 Å and its highest filled level lies about 0.4 eV above the valence band)."]}, "run_times": {"this_property": ["The learned potential PET-OMat, relaxations of a supercell with a vacancy (83 atoms, 2 defect positions): 97 s on 16 vCPUs (AMD EPYC).", "r²SCAN relaxation in a fixed cell, 4 runs (9 k-points): from 23 s (84 atoms, 6 steps) to 55 s (83 atoms, 7 steps) on 16 vCPUs, summing to 2.2 min.", "r²SCAN single point, 10 runs (83 atoms): from 16 s (9 k-points) to 64 s (9 k-points, spin-polarised) on 16 vCPUs, summing to 4.8 min.", "r²SCAN single point, 2 runs (28 atoms): 19 s (3×3×3 k-mesh) and 25 s (48 k-points) on 4 vCPUs (Intel Xeon).", "Together these used 2.4 vCPU-hours.", "Its runs, timed or not, include those on the perfect crystal, but not any shared ones behind its element's energy."]}}